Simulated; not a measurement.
{"what": "the Si 2p and N 1s XPS lines at a defect", "defect": "a vacancy of N", "place": "1.2 Å into the amorphous Si₃N₄ from interface 2, Si(111) under Si₃N₄", "stack": "Si₃N₄ on Si(111)", "series": ["XPS lines: the N vacancy in a stack of Si₃N₄ on Si(111), by its depth at interface 2, Si(111) under Si₃N₄"], "model": "The clean cell has 280 atoms and is 11.5 × 13.3 Å in the plane. It repeats 15 Å of Si and 12 Å of amorphous Si₃N₄, with no vacuum. In the plane the Si has r²SCAN's lattice constant (a = 5.444 Å). The film is one small network of about 2.8 g/cm³, which stands in for the glass. 15% of its atoms are H, which its band edges and permittivity leave out. The channel's atoms with one, two and three bonds to N number 11, 0 and 0 at interface 1, and 11, 0 and 0 at interface 2. The cell has one twofold N atom and one fourfold N atom. The cell is one of 48 networks that were annealed by switching bonds under a model of springs, with 25 H atoms on chosen sorts of site. The learned potential PET-MAD relaxed the lowest, and r²SCAN chose among eight for a low energy, a clean gap, a small field in the channel and a usual density. The cell was aged until 47 anneals and pushes with PET-MAD proposed nothing that r²SCAN put 0.01 eV lower. r²SCAN then relaxed its atoms and its period. A real interface has many local structures, and this is only one.", "method": "XPS binding energies by ΔSCF in VASP 6.6.1, with plane waves to 420 eV and PAW potentials, in the screened hybrid HSE06, the meta-GGA r²SCAN and the GGA PBEsol, each self-consistent. A binding energy is the total energy with one core electron taken from one atom, less the ground state's, with the atoms held. The valence electrons relax about the hole. The hole is spherical and has no spin, and the other core electrons are frozen, so there are no multiplets, spin–orbit splittings, satellites or widths. The structures were relaxed beforehand in our DFT code's HSE06. The runs have the one k-point (¼, ¼, ¼). The electron leaves the cell, and the hole's periodic images are removed by this study's own solution of Komsa and Pasquarello's model, with the layers' calculated optical permittivities. That leaves a lone hole at its nearest interface, with the thick layer on each side going on for ever, and with any layer of under 8.5 Å between them as it is. No layer has free carriers. The defect has the lowest form that a search found near its site, from starts that were built by rule or proposed by learned potentials. It's named as it was built, and its bonds show what it became. Only a few of the added and near atoms have a hole. Most near ones were picked for a bond to an added atom or for the largest change of their potential in our DFT code, so they aren't typical. Each charge has the spin that a search for lower electronic states found in our DFT code, and keeps it with the hole. Of the charges that stayed at the defect, those given are up to three that HSE06 has lowest as the Fermi level crosses the gap of Si, with the one at its top, and the neutral one of a bare O vacancy. None under −4 was tried, and those over +4 only for some impurities and added protons. The defect's own images are removed by that model too, with static permittivities, and its cell is lined up with the clean stack at the far atoms. The PAW files are H, N and Si_GW. VASP's warning from BRMIX comes once, as a charged cell's run starts from neutral atoms' densities, and is harmless there. Where mixing didn't settle, a run went on by direct minimisation, and any error from FEXCP is that first try's.", "known_errors": "Against measurements, this study's HSE06 values (r²SCAN's at metals) were off on average by 0.32 eV (28.4%) in 55 shifts of atoms at interfaces or defects (with the right sign in 50 of the 51 of 0.3 eV or more), 0.33 eV (12.1%) in 16 shifts between layers (with the right sign in 16 of the 16 of 0.3 eV or more) and 0.42 eV (42% of a typical shift of 1 eV) in 38 lines counted from another element's or from a metal's Fermi level. Our marks are 25% with nine right signs in ten for each of the first two groups, and 0.5 eV for the third. By those, the first misses. Without GeO₂'s values, whose miss led us to change Ge's PAW file, the first group was 0.29 eV (26.6%) off, and the first misses. 49 more measured values have no calculated one. A measured peak's assignment to a bonding is itself often inferred, and some were measured on another shell, as Ga's and Ge's 3d. Of the shifts in the first two groups, Si's 36 were 0.20 eV (10.8%) off. As a test of the frozen core, HSE06's shifts between gas molecules were set against all-electron ΔSCF in PySCF: Si 2p was, on average over 5 shifts, 0.26 eV (12%) too large; N 1s was, on average over 5 shifts, 0.07 eV (2%) off. In r²SCAN, a cell of twice the area moved six shifts in three clean stacks by up to 0.04 eV (4% of a shift of 1 eV), and a 4 × 4 mesh of k-points by up to 0.01. A shift between two layers includes this model's interface dipole. Its error can only be judged from the band offsets, which have the functional's own error too. In our DFT code's HSE06 its barrier for holes from Si into amorphous Si₃N₄, as a mean over its interfaces, is 0.50 eV (26%) under the median of 5 laboratories' measurements. Over this study's defects the size checks average 0.02, 0.03 and 0.07 eV at charges 0, ±1 and ±2 (about 9, 3 and 6% of the initial-state changes), though far-reaching forms have none. At ±3 and ±4, where few have one, the correction for the defect's images averages 0.4 eV (25%). No higher charge has one, so those are the least sure. ", "notes": ["With the defect in charge +1, Si212 lies 1.6 Å from its own site in the clean stack.", "An unpaired electron splits the lines of the atoms that it lies on, and the values are of the mean.", "No value is given where it wasn't run, as r²SCAN's hole had drawn electrons into an empty level. That is so in HSE06 for Si212 in charge 0.", "No value is given where the hole pulls an empty level under the filled ones, and draws electrons into it, which sudden photoemission need not do. That is so in r²SCAN and PBEsol for Si212 in charge 0."], "conventions": "A shift is positive where the binding energy is higher, and counts from a layer's mean line in the clean stack: Si 2p from that of the Si and N 1s from that of the amorphous Si₃N₄. A mean line is that of the layer's regular inner atoms, with their mean initial state and the mean screening of up to three of them. A shift's initial-state part is that of the core's Kohn–Sham level in the ground state, and its final-state part is the rest, which comes from how the hole is screened. Each binding energy is calculated as a difference from the same line in a gas, and put on an absolute scale by the measured Si 2p at 107.3 eV in SiH₄ (as given in Ozaki, arXiv:1607.05544, 2016) and N 1s at 405.56 eV in NH₃ (as given in Huang, J. Chem. Theory Comput., 20, 7990, 2024). A shift uses no measured value. The valence edge of Si is its bulk's, at the layer's middle in the clean stack, in each functional's own bands, and a crystal's includes spin–orbit coupling. Its distance from this cell's last filled level is our DFT code's, with r²SCAN's for PBEsol. A measurement from the Fermi level is higher by that level's height over the edge. An IAO charge is an atom's charge in our DFT code's intrinsic atomic orbitals, in HSE06, without the hole. Atoms keep their numbers in the clean stack. A depth counts from the plane that divides two layers, which an interface's own atoms can lie on either side of. Both interfaces are Si(111) under Si₃N₄. Added atoms follow the last. A change is an atom's binding energy with the defect, less its own in the clean stack. Places in Å count from the defect's centre, with z across the layers. A size check is what a cell of twice the area, relaxed again, would add to a line's initial-state part, going by the potential at that atom in our DFT code's HSE06. The values don't include it.", "mean_lines_of_the_clean_stack": [{"line": "Si 2p", "layer": "Si", "inner_atoms": 72, "of_which_a_hole_counts_in_the_mean": 1, "shift_eV": "the zero", "Si 2p binding energy from the valence edge of Si, eV": {"HSE06": 99.15, "r²SCAN": 99.3, "PBEsol": 99.62}, "standard_deviation_of_their_initial_state_shifts_in_PBEsol_eV": 0.1, "slope_of_the_layer's_initial_state_shifts_along_z_in_PBEsol_eV_per_nm": -0.07, "part of the line that is screening by the other layers, in the continuum model, eV": 0.02}, {"line": "Si 2p", "layer": "amorphous Si₃N₄", "inner_atoms": 27, "of_which_a_hole_counts_in_the_mean": 3, "shift_eV": {"HSE06": 2.56, "r²SCAN": 2.65, "PBEsol": 2.35}, "Si 2p binding energy from the valence edge of Si, eV": {"HSE06": 101.71, "r²SCAN": 101.95, "PBEsol": 101.97}, "standard_deviation_of_their_initial_state_shifts_in_PBEsol_eV": 0.29, "slope_of_the_layer's_initial_state_shifts_along_z_in_PBEsol_eV_per_nm": -0.1, "part of the line that is screening by the other layers, in the continuum model, eV": -0.08}, {"line": "N 1s", "layer": "amorphous Si₃N₄", "inner_atoms": 39, "of_which_a_hole_counts_in_the_mean": 3, "shift_eV": "the zero", "N 1s binding energy from the valence edge of Si, eV": {"HSE06": 397.21, "r²SCAN": 397.45, "PBEsol": 397.74}, "standard_deviation_of_their_initial_state_shifts_in_PBEsol_eV": 0.43, "slope_of_the_layer's_initial_state_shifts_along_z_in_PBEsol_eV_per_nm": -0.1, "part of the line that is screening by the other layers, in the continuum model, eV": -0.09}], "the_same_atoms_in_the_clean_stack": [{"atom": "Si212", "place": "1.3 Å into the amorphous Si₃N₄ from interface 2", "bonds_angstrom": {"N278": 1.718, "N249": 1.774, "N226": 1.777, "N253": 1.791}, "iao_charge": 1.44, "Si 2p shift, eV": {"HSE06": 2.59, "r²SCAN": 2.67, "PBEsol": 2.34}, "parts_of_PBEsol's_shift_eV": {"initial_state": 1.36, "final_state": 0.98}}, {"atom": "N159", "place": "1.5 Å into the amorphous Si₃N₄ from interface 2", "bonds_angstrom": {"H160": 1.018, "Si179": 1.672, "Si177": 1.725}, "bond_angles_degrees": [108, 110, 131], "iao_charge": -1.04, "N 1s shift, eV": {"HSE06": 0.15, "r²SCAN": 0.17, "PBEsol": 0.1}, "parts_of_PBEsol's_shift_eV": {"initial_state": 0.02, "final_state": 0.08}}, {"atom": "N226", "place": "0.8 Å into the amorphous Si₃N₄ from interface 2", "bonds_angstrom": {"Si6": 1.756, "Si212": 1.777, "Si174": 1.795}, "bond_angles_degrees": [109, 124, 126], "iao_charge": -1.07, "N 1s shift, eV": {"HSE06": -0.18, "r²SCAN": -0.19, "PBEsol": -0.2}, "parts_of_PBEsol's_shift_eV": {"initial_state": 0.42, "final_state": -0.62}}], "with_the_defect": [{"charge": "+1", "net_spin_moment_mu_B": 0, "Fermi levels at which our DFT code's HSE06 has it lowest of the charges that stayed at the defect, in eV over the valence edge of Si where that layer comes nearest, in a gap of 1.13 eV": [0.0, 0.51], "place": "1.2 Å into the amorphous Si₃N₄ from interface 2", "new_bonds_angstrom": {"N159–Si212": 1.9}, "atoms_with_a_hole": [{"atom": "Si212", "which": "3.3 Å from the defect's centre", "place": "1.4 Å into the amorphous Si₃N₄ from interface 2", "bonds_angstrom": {"N226": 1.685, "N278": 1.702, "N253": 1.795, "N159": 1.899}, "iao_charge": 1.46, "Si 2p shift, eV": {"HSE06": 3.44, "r²SCAN": 3.47, "PBEsol": 3.06}, "parts_of_PBEsol's_shift_eV": {"initial_state": 2.09, "final_state": 0.97}, "change_eV": {"HSE06": 0.85, "r²SCAN": 0.8, "PBEsol": 0.72}, "parts_of_PBEsol's_change_eV": {"initial_state": 0.74, "final_state": -0.02}, "size_check_eV": 0.01}, {"atom": "N159", "which": "5.2 Å from the defect's centre", "place": "1.6 Å into the amorphous Si₃N₄ from interface 2", "bonds_angstrom": {"H160": 1.036, "Si179": 1.789, "Si177": 1.851, "Si212": 1.899}, "iao_charge": -0.93, "N 1s shift, eV": {"HSE06": 2.18, "r²SCAN": 2.13, "PBEsol": 1.94}, "parts_of_PBEsol's_shift_eV": {"initial_state": 2.13, "final_state": -0.19}, "change_eV": {"HSE06": 2.04, "r²SCAN": 1.96, "PBEsol": 1.84}, "parts_of_PBEsol's_change_eV": {"initial_state": 2.1, "final_state": -0.26}, "size_check_eV": 0.02}, {"atom": "N226", "which": "3.5 Å from the defect's centre", "place": "0.7 Å into the amorphous Si₃N₄ from interface 2", "bonds_angstrom": {"Si212": 1.685, "Si6": 1.755, "Si174": 1.766}, "bond_angles_degrees": [110, 113, 137], "iao_charge": -1.08, "N 1s shift, eV": {"HSE06": 0.27, "r²SCAN": 0.24, "PBEsol": 0.18}, "parts_of_PBEsol's_shift_eV": {"initial_state": 0.66, "final_state": -0.48}, "change_eV": {"HSE06": 0.45, "r²SCAN": 0.43, "PBEsol": 0.38}, "parts_of_PBEsol's_change_eV": {"initial_state": 0.23, "final_state": 0.15}, "size_check_eV": -0.01}], "near_atoms_angstrom": {"Si3": [0.51, 0.55, 1.38], "Si173": [0.85, 0.73, -1.31], "N240": [0.93, -0.69, -2.31], "Si21": [-1.25, -0.59, 2.59], "N256": [2.38, 1.46, -1.02], "N274": [-0.04, 1.89, -2.3], "Si172": [-0.34, -1.9, -2.39], "N278": [-1.89, -1.73, -1.74], "N253": [-3.25, -0.74, 0.02], "Si212": [-2.41, -2.3, -0.23], "Si15": [2.48, -0.52, 2.32], "Si171": [-0.75, 3.15, -1.31], "N161": [0.54, 3.44, -0.23], "N226": [-1.27, -3.26, 0.56], "Si7": [-3.27, 0.14, 1.64], "N280": [0.25, -3.33, -1.59], "N236": [-2.36, 2.71, -1.03], "N159": [-3.79, -3.6, -0.38]}, "PBEsol's initial-state changes of the near atoms' lines, with no hole, eV": {"Si3 2p": 0.03, "Si173 2p": 0.37, "N240 1s": 0.67, "Si21 2p": 0.38, "N256 1s": 0.16, "N274 1s": 0.33, "Si172 2p": 0.61, "N278 1s": 0.64, "N253 1s": 0.45, "Si212 2p": 0.74, "Si15 2p": 0.35, "Si171 2p": 0.26, "N161 1s": 0.21, "N226 1s": 0.23, "Si7 2p": 0.28, "N280 1s": 0.15, "N236 1s": 0.33}}, {"charge": "0", "net_spin_moment_mu_B": 1, "hirshfeld_spins_in_dft's_HSE06": {"Si212": 0.31}, "Fermi levels at which our DFT code's HSE06 has it lowest of the charges that stayed at the defect, in eV over the valence edge of Si where that layer comes nearest, in a gap of 1.13 eV": [0.51, 1.01], "place": "1.2 Å into the amorphous Si₃N₄ from interface 2", "new_bonds_angstrom": {"Si21–Si212": 2.63}, "atoms_with_a_hole": [{"atom": "Si212", "which": "2.2 Å from the defect's centre", "place": "1.1 Å into the amorphous Si₃N₄ from interface 2", "bonds_angstrom": {"N278": 1.733, "N226": 1.761, "N253": 1.807, "Si21": 2.627}, "iao_charge": 1.07, "size_check_eV": -0.01}, {"atom": "N159", "which": "5.7 Å from the defect's centre", "place": "1.5 Å into the amorphous Si₃N₄ from interface 2", "bonds_angstrom": {"H160": 1.015, "Si179": 1.673, "Si177": 1.722}, "bond_angles_degrees": [109, 109, 133], "iao_charge": -1.04, "N 1s shift, eV": {"HSE06": 0.09, "r²SCAN": 0.12, "PBEsol": 0.05}, "parts_of_PBEsol's_shift_eV": {"initial_state": -0.01, "final_state": 0.06}, "change_eV": {"HSE06": -0.06, "r²SCAN": -0.05, "PBEsol": -0.06}, "parts_of_PBEsol's_change_eV": {"initial_state": -0.04, "final_state": -0.02}, "size_check_eV": -0.01}, {"atom": "N226", "which": "3.4 Å from the defect's centre", "place": "0.7 Å into the amorphous Si₃N₄ from interface 2", "bonds_angstrom": {"Si6": 1.757, "Si212": 1.761, "Si174": 1.767}, "bond_angles_degrees": [98, 127, 131], "iao_charge": -1.07, "N 1s shift, eV": {"HSE06": -0.4, "r²SCAN": -0.41, "PBEsol": -0.42}, "parts_of_PBEsol's_shift_eV": {"initial_state": 0.36, "final_state": -0.78}, "change_eV": {"HSE06": -0.22, "r²SCAN": -0.22, "PBEsol": -0.22}, "parts_of_PBEsol's_change_eV": {"initial_state": -0.07, "final_state": -0.15}, "size_check_eV": 0.0}], "near_atoms_angstrom": {"Si3": [0.51, 0.55, 1.37], "Si173": [0.88, 0.71, -1.35], "Si212": [-1.61, -1.43, 0.09], "N240": [1.03, -0.69, -2.35], "N278": [-1.66, -1.39, -1.64], "Si21": [-1.27, -0.58, 2.55], "N274": [-0.03, 1.86, -2.32], "N256": [2.4, 1.45, -1.02], "Si172": [-0.28, -1.84, -2.45], "N253": [-3.14, -0.46, 0.04], "Si15": [2.48, -0.52, 2.29], "N226": [-1.31, -3.11, 0.51], "Si171": [-0.75, 3.11, -1.32], "N161": [0.54, 3.41, -0.24], "Si7": [-3.29, 0.28, 1.68], "N236": [-2.36, 2.69, -1.04], "N280": [0.21, -3.33, -1.66], "N159": [-4.13, -3.95, -0.26]}, "PBEsol's initial-state changes of the near atoms' lines, with no hole, eV": {"Si3 2p": -0.12, "Si173 2p": 0.2, "Si212 2p": -0.28, "N240 1s": 0.32, "N278 1s": 0.18, "Si21 2p": 0.23, "N274 1s": 0.14, "N256 1s": 0.0, "Si172 2p": 0.15, "N253 1s": -0.06, "Si15 2p": 0.16, "N226 1s": -0.07, "Si171 2p": 0.08, "N161 1s": 0.03, "Si7 2p": -0.08, "N236 1s": 0.1, "N280 1s": 0.02}}, {"charge": "−1", "net_spin_moment_mu_B": 0, "Fermi levels at which our DFT code's HSE06 has it lowest of the charges that stayed at the defect, in eV over the valence edge of Si where that layer comes nearest, in a gap of 1.13 eV": [1.01, 1.13], "place": "1.2 Å into the amorphous Si₃N₄ from interface 2", "new_bonds_angstrom": {"Si21–Si212": 2.5}, "atoms_with_a_hole": [{"atom": "Si212", "which": "2.1 Å from the defect's centre", "place": "1.1 Å into the amorphous Si₃N₄ from interface 2", "bonds_angstrom": {"N278": 1.761, "N226": 1.821, "N253": 1.873, "Si21": 2.497}, "iao_charge": 0.86, "Si 2p shift, eV": {"HSE06": 0.54, "r²SCAN": 0.64, "PBEsol": 0.57}, "parts_of_PBEsol's_shift_eV": {"initial_state": 0.26, "final_state": 0.31}, "change_eV": {"HSE06": -2.06, "r²SCAN": -2.03, "PBEsol": -1.77}, "parts_of_PBEsol's_change_eV": {"initial_state": -1.1, "final_state": -0.67}, "size_check_eV": -0.02}, {"atom": "N159", "which": "5.7 Å from the defect's centre", "place": "1.5 Å into the amorphous Si₃N₄ from interface 2", "bonds_angstrom": {"H160": 1.017, "Si179": 1.672, "Si177": 1.721}, "bond_angles_degrees": [108, 109, 134], "iao_charge": -1.04, "N 1s shift, eV": {"HSE06": -0.18, "r²SCAN": -0.13, "PBEsol": -0.17}, "parts_of_PBEsol's_shift_eV": {"initial_state": -0.23, "final_state": 0.06}, "change_eV": {"HSE06": -0.32, "r²SCAN": -0.3, "PBEsol": -0.27}, "parts_of_PBEsol's_change_eV": {"initial_state": -0.26, "final_state": -0.01}, "size_check_eV": -0.03}, {"atom": "N226", "which": "3.4 Å from the defect's centre", "place": "0.7 Å into the amorphous Si₃N₄ from interface 2", "bonds_angstrom": {"Si174": 1.741, "Si6": 1.749, "Si212": 1.821}, "bond_angles_degrees": [97, 127, 131], "iao_charge": -1.09, "N 1s shift, eV": {"HSE06": -1.04, "r²SCAN": -1.01, "PBEsol": -0.92}, "parts_of_PBEsol's_shift_eV": {"initial_state": -0.18, "final_state": -0.74}, "change_eV": {"HSE06": -0.86, "r²SCAN": -0.82, "PBEsol": -0.72}, "parts_of_PBEsol's_change_eV": {"initial_state": -0.6, "final_state": -0.12}, "size_check_eV": -0.02}], "near_atoms_angstrom": {"Si3": [0.52, 0.59, 1.38], "Si173": [0.88, 0.71, -1.3], "Si212": [-1.57, -1.39, 0.09], "N240": [1.03, -0.7, -2.32], "N278": [-1.7, -1.42, -1.67], "Si21": [-1.24, -0.61, 2.44], "N274": [-0.02, 1.85, -2.3], "N256": [2.41, 1.46, -1.02], "Si172": [-0.3, -1.83, -2.44], "N253": [-3.18, -0.43, 0.0], "Si15": [2.49, -0.5, 2.29], "N226": [-1.32, -3.15, 0.49], "Si171": [-0.74, 3.1, -1.31], "N161": [0.55, 3.41, -0.24], "Si7": [-3.27, 0.28, 1.64], "N236": [-2.36, 2.69, -1.04], "N280": [0.2, -3.36, -1.71], "N159": [-4.12, -3.95, -0.28]}, "PBEsol's initial-state changes of the near atoms' lines, with no hole, eV": {"Si3 2p": -0.57, "Si173 2p": -0.06, "Si212 2p": -1.1, "N240 1s": 0.09, "N278 1s": -0.26, "Si21 2p": -0.25, "N274 1s": -0.09, "N256 1s": -0.26, "Si172 2p": -0.11, "N253 1s": -0.59, "Si15 2p": -0.13, "N226 1s": -0.6, "Si171 2p": -0.12, "N161 1s": -0.21, "Si7 2p": -0.41, "N236 1s": -0.09, "N280 1s": -0.1}}], "agreement_of_the_functionals_on_the_changes": {"margin": 0.1, "all methods": {"on_each_atom's_sign": {"agree": 7, "disagree": 0, "too_close_to_tell": 1}, "on_each_pair's_order": {"agree": 27, "disagree": 0, "too_close_to_tell": 1}}, "r²SCAN against HSE06": {"on_each_atom's_sign": {"agree": 7, "disagree": 0, "too_close_to_tell": 1}, "on_each_pair's_order": {"agree": 27, "disagree": 0, "too_close_to_tell": 1}, "mean_difference": -0.00625, "mean_absolute_difference_as_percent_of_the_mean_size": 3.6, "mean_absolute_difference_in_changes_between_atoms_as_percent_of_their_mean_size": 3.4}, "PBEsol against HSE06": {"on_each_atom's_sign": {"agree": 7, "disagree": 0, "too_close_to_tell": 1}, "on_each_pair's_order": {"agree": 27, "disagree": 0, "too_close_to_tell": 1}, "mean_difference": 0.01, "mean_absolute_difference_as_percent_of_the_mean_size": 12.8, "mean_absolute_difference_in_changes_between_atoms_as_percent_of_their_mean_size": 12.9}}, "median minutes for one hole on 32 CPUs, with each functional starting from the last one's orbitals": {"PBEsol": 4.0, "r²SCAN": 5.4, "HSE06": 23.0}, "run_times": ["single points of the ground state in VASP, in PBEsol, then r²SCAN, then HSE06, 4 runs (279 to 280 atoms): 1,545 to 3,914 s each on 32 vCPUs (AMD EPYC, Intel Xeon).", "single points with a core hole in VASP, in PBEsol, then r²SCAN, then HSE06, 18 runs (279 to 280 atoms): 1,198 to 3,666 s each on 32 vCPUs (AMD EPYC, Intel Xeon).", "single points with a core hole in VASP, in PBEsol, then r²SCAN (279 atoms): 1,061 s on 32 vCPUs (AMD EPYC)."]}